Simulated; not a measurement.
{"material": "amorphous Si₀.₈Al₀.₂O₁.₉ on monolayer WS₂", "family": "amorphous insulators on monolayer channels", "design": {"channel": "WS2", "host": "Si", "guest": "Al", "share": 0.2, "nitrogen": 0}, "what": "one periodic stack of amorphous Si₀.₈Al₀.₂O₁.₉ and monolayer WS₂, with two interfaces", "formula": "Al8W12H8O80S24Si32", "method": "A stack is periodic, with one perfect trigonal prismatic sheet of 12 formula units between the two faces of a film of the insulator. The film was melted and quenched alone by the learned potential PET-MAD, with every mass set to 25 u, and four hydrogens on each face, which extra anions balance (two H₂O in an oxide). Restraints kept it within 21 Å, the anions apart, and each hydrogen on an anion near its face. That potential, with D3's dispersion, laid the sheet on the film and set the stack's height. Then r²SCAN+rVV10 relaxed its atoms for up to about eight steps at Γ, and r²SCAN at one other k-point lined up the sheet and the film's middle by the potentials at their atoms. The insulator's edges are medians over 6 cells of the glass alone, which PET-MAD quenched and r²SCAN relaxed. They are from PBE0 with 1/ε∞ of exact exchange, in one snapshot of PET-MAD's zero-point and 300 K vibrations. The sheet is cut from the 2H crystal, as r²SCAN+rVV10 relaxes that. Its edges are the free sheet's in HSE06, each moved as spin–orbit coupling moves r²SCAN's. The code is our DFT code, but for the crystal, the spin–orbit shifts and the glass's ε∞, which are VASP's.", "check_against_measurements": {"summary": "This method failed its check, against 20 barriers for holes by photoemission on MoS₂ and WS₂ of one or more layers. A change of insulator was 1.31 eV off (root mean square), where 0.5 was allowed and predicting no change gives 1.28. The values were 1.0 eV off, and the worst, one each of TiO₂ and ZnO, 2.5 eV. Three changes of channel on silica were 0.95 eV off, against 0.57. Six conduction edges by internal photoemission were from 0.4 eV too low to 1.4 eV too high. These figures are from before hydrogen was tethered to the anions in the melt. The channel's gap, which the barrier for electrons subtracts, is unchecked, as are the density, the permittivity and the bonds.", "properties": {}}, "caveats": ["The barriers rest on the dipoles of the film's faces, which the potential and the assumed amount of hydrogen set, and the standard errors leave that out. The potential feels no long-range field, and nothing keeps a film unpolarised. So a stack's barriers are for the film's middle, between faces whose own can differ by 2 eV. An insulator that is grown on a sheet may meet it quite differently, and its screening of the sheet's gap isn't included.", "A stack has a gap if r²SCAN gives it over 0.3 eV at its one k-point. The others are averaged in, and the mean is unsound if they are the majority.", "By our own rule, a cell is partly crystallised if its cations' strongest Bragg peak is over half a perfect crystal's. Glassy ones have 0.15 to 0.4 of it, and some lie between.", "The hybrid's gaps of these glasses can miss those of real films by about 2 eV either way. Silica's is 9.9 eV against a measured 8.9 (Afanas'ev and Stesmans, 2000).", "The quick quench leaves defects in some films, such as molecules of water, or silicon with under four anions."], "against_photoemission": "This very pair wasn't compared. In the check's SiO₂ on monolayer WS₂, the barrier for holes is 0.97 eV above one group's measured value. In the check's SiO₂ on multilayer WS₂, the insulator's conduction edge over the channel's valence edge is 0.59 eV above one group's measured value, and the barrier for holes is 0.85 eV above one group's measured value. This design may miss by another amount.", "this_stack": {"electron_barrier_ev": 2.707, "hole_barrier_ev": 4.18, "r2scan_gap_at_one_k_point_ev": 2.512}, "mean_of_all_stacks": {"electron_barrier_ev": 2.526, "hole_barrier_ev": 4.361, "percent_with_a_gap": 93.75}, "partly_crystallised": false, "strongest_bragg_peak_of_the_cations": 0.319, "closest_pair_across_without_hydrogen": {"atoms": "S–O", "angstrom": 3.16}, "hydrogens_on_no_anion": 0, "oxygens_with_two_or_more_hydrogens": 1, "silicons_with_under_four_anions": 0, "quench_ps": 13.8, "structure_from_learned_potential": {"lattice_angstrom": [[10.97, 0.0, 0.0], [-5.485, 9.5, 0.0], [0.0, 0.0, 28.741]], "sites_fractional": [["W", 0.1546, 0.6569, 0.0531], ["S", 0.8211, 0.3238, 0.9988], ["S", 0.8219, 0.3243, 0.1074], ["W", 0.3214, 0.9901, 0.0536], ["S", 0.989, 0.6577, 0.9987], ["S", 0.9885, 0.6579, 0.1074], ["W", 0.1549, 0.1579, 0.0533], ["S", 0.8216, 0.8239, 0.9986], ["S", 0.8214, 0.8246, 0.1072], ["W", 0.3219, 0.4905, 0.0531], ["S", 0.9889, 0.1579, 0.9986], ["S", 0.9877, 0.1575, 0.1073], ["W", 0.4888, 0.8238, 0.0533], ["S", 0.1555, 0.491, 0.9987], ["S", 0.1552, 0.491, 0.1074], ["W", 0.4883, 0.3244, 0.0535], ["S", 0.1556, 0.9911, 0.9993], ["S", 0.1547, 0.9907, 0.1075], ["W", 0.6549, 0.6573, 0.053], ["S", 0.3223, 0.3238, 0.999], ["S", 0.3216, 0.3244, 0.1076], ["W", 0.822, 0.9909, 0.0527], ["S", 0.4882, 0.6576, 0.9987], ["S", 0.4886, 0.6577, 0.1074], ["W", 0.6554, 0.1574, 0.0533], ["S", 0.3221, 0.8237, 0.9995], ["S", 0.3214, 0.8231, 0.1073], ["W", 0.8218, 0.491, 0.0531], ["S", 0.4875, 0.1571, 0.9998], ["S", 0.4886, 0.1572, 0.1077], ["W", 0.9878, 0.8238, 0.0531], ["S", 0.6544, 0.4898, 0.9988], ["S", 0.6554, 0.4913, 0.1075], ["W", 0.9885, 0.3241, 0.053], ["S", 0.654, 0.9909, 0.9987], ["S", 0.6561, 0.991, 0.1071], ["O", 0.2399, 0.4745, 0.5714], ["Al", 0.3904, 0.8496, 0.6539], ["O", 0.4505, 0.2904, 0.2833], ["Si", 0.9821, 0.2931, 0.3185], ["Si", 0.409, 0.8421, 0.5429], ["Si", 0.7532, 0.2467, 0.5824], ["O", 0.1293, 0.9398, 0.7243], ["Al", 0.5196, 0.7879, 0.718], ["Si", 0.5389, 0.013, 0.2505], ["O", 0.736, 0.7322, 0.5226], ["O", 0.7331, 0.7999, 0.6162], ["O", 0.8886, 0.5246, 0.6508], ["O", 0.5431, 0.2319, 0.3475], ["O", 0.0795, 0.0287, 0.4652], ["O", 0.1156, 0.5656, 0.4105], ["O", 0.4155, 0.1241, 0.7363], ["O", 0.5024, 0.6017, 0.6003], ["Si", 0.4409, 0.057, 0.8741], ["O", 0.3803, 0.8382, 0.3917], ["O", 0.6551, 0.1057, 0.6113], ["O", 0.0571, 0.82, 0.4078], ["O", 0.0439, 0.1936, 0.6365], ["O", 0.2287, 0.6587, 0.3215], ["Si", 0.0103, 0.1254, 0.452], ["Si", 0.5415, 0.944, 0.4033], ["O", 0.5901, 0.6965, 0.6934], ["O", 0.374, 0.8461, 0.5969], ["O", 0.7709, 0.24, 0.5272], ["O", 0.0367, 0.4518, 0.5179], ["Si", 0.183, 0.2296, 0.3739], ["Si", 0.7185, 0.9997, 0.3187], ["O", 0.0752, 0.3782, 0.8311], ["O", 0.4063, 0.9708, 0.5168], ["O", 0.1162, 0.5713, 0.7489], ["O", 0.4841, 0.2276, 0.4894], ["Si", 0.1918, 0.2128, 0.6534], ["Si", 0.3269, 0.359, 0.742], ["O", 0.7888, 0.7451, 0.4103], ["O", 0.332, 0.3121, 0.7951], ["Si", 0.1442, 0.9235, 0.6679], ["O", 0.6181, 0.9363, 0.2725], ["Si", 0.9026, 0.6938, 0.4225], ["Si", 0.1644, 0.5579, 0.5506], ["Si", 0.6272, 0.6592, 0.6439], ["O", 0.5928, 0.3434, 0.7909], ["O", 0.0459, 0.4074, 0.2752], ["O", 0.5901, 0.5071, 0.3542], ["O", 0.8484, 0.205, 0.6882], ["Al", 0.4759, 0.5079, 0.3986], ["O", 0.884, 0.0285, 0.4165], ["O", 0.3136, 0.959, 0.9098], ["Si", 0.7639, 0.875, 0.3982], ["O", 0.3543, 0.3226, 0.3692], ["O", 0.5092, 0.8144, 0.7753], ["O", 0.9093, 0.6745, 0.4779], ["O", 0.6891, 0.3487, 0.5958], ["O", 0.2893, 0.6744, 0.8298], ["O", 0.5019, 0.4187, 0.8671], ["O", 0.4079, 0.0054, 0.2828], ["O", 0.6184, 0.8545, 0.4198], ["O", 0.8553, 0.1433, 0.3017], ["O", 0.6581, 0.5305, 0.6488], ["O", 0.6291, 0.1872, 0.2578], ["O", 0.2833, 0.4849, 0.7459], ["O", 0.5577, 0.0601, 0.4414], ["Si", 0.9527, 0.459, 0.403], ["O", 0.2031, 0.2401, 0.7092], ["O", 0.68, 0.4714, 0.5151], ["O", 0.9126, 0.3165, 0.6043], ["O", 0.0439, 0.7893, 0.6385], ["O", 0.6525, 0.2953, 0.6854], ["O", 0.1298, 0.2611, 0.4226], ["O", 0.492, 0.9517, 0.1987], ["O", 0.871, 0.5492, 0.3968], ["O", 0.4989, 0.459, 0.4525], ["Si", 0.4398, 0.0716, 0.4722], ["O", 0.7598, 0.8902, 0.3414], ["O", 0.6302, 0.0313, 0.357], ["Si", 0.5186, 0.3873, 0.4977], ["Si", 0.7195, 0.4261, 0.6454], ["Si", 0.9823, 0.6404, 0.611], ["O", 0.4174, 0.3916, 0.5392], ["Si", 0.3679, 0.4474, 0.5826], ["Al", 0.5455, 0.2997, 0.7333], ["Si", 0.2894, 0.9694, 0.7368], ["O", 0.8803, 0.3463, 0.4451], ["O", 0.5555, 0.8441, 0.5385], ["Si", 0.1499, 0.9822, 0.423], ["Al", 0.2789, 0.6585, 0.3854], ["O", 0.3903, 0.1475, 0.8439], ["Si", 0.4937, 0.3499, 0.3377], ["O", 0.1869, 0.0662, 0.6409], ["O", 0.3227, 0.3386, 0.6257], ["O", 0.1528, 0.0695, 0.3759], ["O", 0.3029, 0.0198, 0.4394], ["O", 0.588, 0.171, 0.8995], ["Si", 0.9132, 0.3078, 0.4957], ["Si", 0.9748, 0.2879, 0.6516], ["O", 0.1128, 0.2707, 0.3323], ["Al", 0.1735, 0.5264, 0.8002], ["Si", 0.3939, 0.8243, 0.8073], ["Al", 0.6476, 0.7732, 0.5623], ["Si", 0.2034, 0.5456, 0.7098], ["Al", 0.6741, 0.1256, 0.6712], ["O", 0.2907, 0.915, 0.6798], ["O", 0.3392, 0.6923, 0.6884], ["Si", 0.4604, 0.3084, 0.8241], ["O", 0.5511, 0.9461, 0.6869], ["O", 0.4721, 0.4018, 0.7169], ["O", 0.8901, 0.6428, 0.5684], ["O", 0.9595, 0.1872, 0.4935], ["O", 0.4718, 0.9489, 0.8451], ["Si", 0.5055, 0.1769, 0.2935], ["Si", 0.8029, 0.6324, 0.5214], ["O", 0.9284, 0.3612, 0.3571], ["O", 0.2987, 0.869, 0.7742], ["O", 0.1053, 0.6128, 0.5933], ["O", 0.377, 0.58, 0.3871], ["O", 0.2797, 0.6938, 0.5222], ["O", 0.1089, 0.4358, 0.6706], ["H", 0.1738, 0.5765, 0.3014], ["H", 0.4425, 0.9879, 0.1809], ["H", 0.28, 0.7446, 0.3039], ["H", 0.9742, 0.4153, 0.2584], ["H", 0.2614, 0.9996, 0.923], ["H", 0.6511, 0.1381, 0.9081], ["H", 0.5879, 0.4396, 0.8826], ["H", 0.0198, 0.2882, 0.8168]]}, "structure_after_r2scan": {"lattice_angstrom": [[10.97, 0.0, 0.0], [-5.485, 9.5, 0.0], [0.0, 0.0, 28.741]], "sites_fractional": [["W", 0.1283, 0.6201, 0.0563], ["S", 0.7951, 0.2869, 0.0019], ["S", 0.7956, 0.2873, 0.111], ["W", 0.2952, 0.9535, 0.0566], ["S", 0.9618, 0.6203, 0.0017], ["S", 0.9618, 0.6204, 0.1109], ["W", 0.1289, 0.1209, 0.0565], ["S", 0.7952, 0.7868, 0.0016], ["S", 0.7953, 0.7874, 0.1108], ["W", 0.2954, 0.454, 0.0564], ["S", 0.9627, 0.121, 0.0017], ["S", 0.9618, 0.1204, 0.1109], ["W", 0.4621, 0.7872, 0.0563], ["S", 0.1288, 0.4538, 0.0017], ["S", 0.1286, 0.4537, 0.111], ["W", 0.4619, 0.2873, 0.0568], ["S", 0.1289, 0.9541, 0.002], ["S", 0.1282, 0.9536, 0.111], ["W", 0.6286, 0.6206, 0.0563], ["S", 0.2958, 0.2873, 0.0019], ["S", 0.2951, 0.2875, 0.1112], ["W", 0.7957, 0.9539, 0.0561], ["S", 0.4619, 0.6205, 0.0017], ["S", 0.4622, 0.6207, 0.111], ["W", 0.6287, 0.1204, 0.0566], ["S", 0.2952, 0.7871, 0.0018], ["S", 0.2947, 0.7861, 0.1108], ["W", 0.7951, 0.4538, 0.0564], ["S", 0.4616, 0.1206, 0.0026], ["S", 0.462, 0.1204, 0.1114], ["W", 0.9617, 0.7869, 0.0563], ["S", 0.628, 0.4532, 0.0018], ["S", 0.629, 0.4544, 0.1111], ["W", 0.9621, 0.2872, 0.0563], ["S", 0.6285, 0.9542, 0.0016], ["S", 0.6299, 0.9537, 0.1107], ["O", 0.2501, 0.4889, 0.5708], ["Al", 0.4007, 0.8617, 0.6529], ["O", 0.4462, 0.2882, 0.282], ["Si", 0.9905, 0.3064, 0.3166], ["Si", 0.4197, 0.8564, 0.542], ["Si", 0.7651, 0.2601, 0.5812], ["O", 0.1376, 0.9509, 0.7234], ["Al", 0.5299, 0.8001, 0.717], ["Si", 0.5284, 0.0023, 0.2528], ["O", 0.7446, 0.7437, 0.5223], ["O", 0.7425, 0.8125, 0.6156], ["O", 0.8988, 0.5358, 0.6501], ["O", 0.5508, 0.2409, 0.3456], ["O", 0.0957, 0.0458, 0.4647], ["O", 0.1297, 0.5788, 0.4094], ["O", 0.4236, 0.1328, 0.7335], ["O", 0.5126, 0.6134, 0.5993], ["Si", 0.4388, 0.0606, 0.8731], ["O", 0.3927, 0.8519, 0.3939], ["O", 0.6681, 0.1191, 0.6102], ["O", 0.0719, 0.8347, 0.4082], ["O", 0.0539, 0.2038, 0.6343], ["O", 0.2492, 0.6853, 0.3205], ["Si", 0.0253, 0.1417, 0.4518], ["Si", 0.5548, 0.9582, 0.404], ["O", 0.5992, 0.7072, 0.6927], ["O", 0.385, 0.8623, 0.5959], ["O", 0.7828, 0.2533, 0.526], ["O", 0.0465, 0.4686, 0.5174], ["Si", 0.1909, 0.2411, 0.3723], ["Si", 0.7278, 0.0129, 0.3186], ["O", 0.0713, 0.3859, 0.8262], ["O", 0.4145, 0.9832, 0.5154], ["O", 0.1261, 0.585, 0.7458], ["O", 0.4937, 0.2407, 0.4899], ["Si", 0.2024, 0.224, 0.6513], ["Si", 0.3357, 0.37, 0.7406], ["O", 0.8032, 0.7602, 0.4095], ["O", 0.3384, 0.321, 0.7934], ["Si", 0.1529, 0.9343, 0.6671], ["O", 0.6216, 0.9403, 0.2745], ["Si", 0.9167, 0.7087, 0.4222], ["Si", 0.1748, 0.5729, 0.5502], ["Si", 0.6372, 0.6709, 0.6432], ["O", 0.5958, 0.3469, 0.7902], ["O", 0.057, 0.4203, 0.2736], ["O", 0.5971, 0.5152, 0.3501], ["O", 0.8599, 0.2175, 0.6865], ["Al", 0.4868, 0.5192, 0.3954], ["O", 0.8966, 0.0432, 0.4175], ["O", 0.3117, 0.9608, 0.9083], ["Si", 0.7778, 0.8906, 0.3982], ["O", 0.3622, 0.3333, 0.3675], ["O", 0.517, 0.8266, 0.7742], ["O", 0.9217, 0.6902, 0.4777], ["O", 0.7004, 0.3616, 0.5946], ["O", 0.2959, 0.6808, 0.8278], ["O", 0.4994, 0.4137, 0.8674], ["O", 0.4042, 0.0019, 0.2876], ["O", 0.632, 0.8687, 0.42], ["O", 0.8601, 0.1578, 0.2999], ["O", 0.6688, 0.5427, 0.6475], ["O", 0.6165, 0.178, 0.255], ["O", 0.2925, 0.4962, 0.7443], ["O", 0.5728, 0.0761, 0.4418], ["Si", 0.9665, 0.4732, 0.402], ["O", 0.2134, 0.2526, 0.707], ["O", 0.691, 0.4844, 0.5135], ["O", 0.9249, 0.3303, 0.6027], ["O", 0.0489, 0.801, 0.6379], ["O", 0.663, 0.307, 0.6843], ["O", 0.1423, 0.2757, 0.4213], ["O", 0.4662, 0.922, 0.2045], ["O", 0.8852, 0.5642, 0.3965], ["O", 0.5127, 0.47, 0.4491], ["Si", 0.4524, 0.0868, 0.4713], ["O", 0.7757, 0.9084, 0.3416], ["O", 0.6418, 0.0453, 0.3576], ["Si", 0.53, 0.4018, 0.4956], ["Si", 0.7298, 0.4377, 0.6445], ["Si", 0.9913, 0.6527, 0.6104], ["O", 0.4283, 0.4108, 0.536], ["Si", 0.3779, 0.4604, 0.5808], ["Al", 0.5533, 0.3088, 0.7321], ["Si", 0.2969, 0.9786, 0.7361], ["O", 0.894, 0.3596, 0.444], ["O", 0.5661, 0.8579, 0.538], ["Si", 0.164, 0.9979, 0.4221], ["Al", 0.2932, 0.6735, 0.3844], ["O", 0.3872, 0.1453, 0.84], ["Si", 0.4988, 0.3565, 0.3351], ["O", 0.1989, 0.0774, 0.6399], ["O", 0.3329, 0.3486, 0.6229], ["O", 0.1609, 0.081, 0.3748], ["O", 0.3194, 0.0393, 0.4369], ["O", 0.5813, 0.1821, 0.8983], ["Si", 0.9262, 0.3231, 0.4949], ["Si", 0.9864, 0.2995, 0.6498], ["O", 0.1183, 0.2791, 0.3308], ["Al", 0.1766, 0.5363, 0.7976], ["Si", 0.4007, 0.8328, 0.8067], ["Al", 0.6567, 0.7853, 0.5619], ["Si", 0.2145, 0.5574, 0.7078], ["Al", 0.6848, 0.138, 0.6701], ["O", 0.2965, 0.921, 0.6792], ["O", 0.3507, 0.704, 0.6866], ["Si", 0.462, 0.3098, 0.823], ["O", 0.5613, 0.9582, 0.6856], ["O", 0.4815, 0.4125, 0.7159], ["O", 0.8986, 0.6532, 0.5677], ["O", 0.9778, 0.2062, 0.4935], ["O", 0.4765, 0.9551, 0.8453], ["Si", 0.5022, 0.1757, 0.2928], ["Si", 0.813, 0.6454, 0.5206], ["O", 0.941, 0.3757, 0.356], ["O", 0.3058, 0.8793, 0.7738], ["O", 0.1167, 0.6281, 0.5931], ["O", 0.3902, 0.5938, 0.3844], ["O", 0.2903, 0.7081, 0.5216], ["O", 0.1218, 0.4469, 0.6684], ["H", 0.1848, 0.6068, 0.3007], ["H", 0.3983, 0.9358, 0.1877], ["H", 0.2595, 0.7735, 0.3096], ["H", 0.9916, 0.419, 0.2511], ["H", 0.2479, 0.9921, 0.9179], ["H", 0.6482, 0.1579, 0.9102], ["H", 0.5684, 0.4152, 0.8885], ["H", 0.9924, 0.3062, 0.8124]]}, "definitions": "The barrier for holes is the channel's valence edge less the insulator's, and that for electrons is the insulator's conduction edge less the channel's. By our own rule, the glass's valence edge passes over one filled level for every 20 anions, which in oxides usually puts it 0.2 to 0.7 eV under the highest, and with nitrogen can put it further. Its conduction edge passes over up to as many empty levels that are spread over fewer than ten atoms.", "run_times": ["r²SCAN and HSE06 on the channel in our DFT code, 2 runs (3 to 12 atoms): 22 to 28 s each on 16 vCPUs (AMD EPYC, Intel Xeon).", "melt, quench and vibrations of the glass with PET-MAD, 6 runs (116 atoms): 2,184 to 2,346 s each on 4 vCPUs (AMD EPYC).", "r²SCAN relaxation of the glass in our DFT code, 6 runs (116 atoms): 107 to 225 s each on 16 vCPUs (AMD EPYC, Intel Xeon).", "levels of the glass in our DFT code, once with HSE06 and twice with dielectric-dependent PBE0, 6 runs (116 atoms): 189 to 423 s each on 16 vCPUs (AMD EPYC).", "melt and quench of the film with PET-MAD, 16 runs (128 atoms): 1,757 to 4,243 s each on 4 vCPUs (AMD EPYC).", "relaxation of the sheet on the film with PET-MAD and D3, 16 runs (164 atoms): 246 to 964 s each on 4 vCPUs (AMD EPYC, Intel Xeon).", "r²SCAN+rVV10 relaxation of the stack in our DFT code, 16 runs (164 atoms): 51 to 255 s each on 16 vCPUs (AMD EPYC, Intel Xeon)."]}